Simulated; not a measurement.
{"formula": "K3AsS4", "space_group": "Pnma", "property": "Bader charges", "method": {"name": "r²SCAN+rVV10, with Bader's analysis of the density", "program": "our DFT code", "known_error": "In our tests on over 100 crystals, our DFT code's and VASP's mean charges of an element differed by 0.01 e in the median, and by about 0.3 e at most, in perchlorates, where our DFT code's match a calculation with all the electrons."}, "notes": ["Sites are numbered by element in the order of the structure's list, and are given only where an element's atoms differ by 0.05 e or more.", "A Bader charge is not an oxidation state: in a salt it's usually smaller, and in an alloy it also counts how the atoms share the space.", "Our own script averages the atoms' charges, and gives any maximum of the density on a bond between two like atoms of a non-metal or metalloid to those atoms.", "The remaining notes are on the crystal's structure and ground state.", "The gap in r²SCAN+rVV10 is typically 20 to 30% too narrow, by our tests."], "values": {"mean_charges_e": {"K": 0.83, "As": 1.2, "S": -0.92}, "charges_of_unlike_sites_e": {"S1": -0.95, "S2": -0.94, "S3": -0.9}, "mean_basin_volumes_Å3": {"K": 21.7, "As": 14.2, "S": 35.2}}, "structure": {"cell": {"a": 9.045, "b": 10.523, "c": 9.244}, "sites": [["K", "4c", 0.1406, 0.25, 0.0842], ["K", "8d", 0.0554, 0.5435, 0.299], ["As", "4c", 0.2198, 0.25, 0.5209], ["S", "4c", 0.0043, 0.25, 0.4142], ["S", "4c", 0.1896, 0.25, 0.7536], ["S", "8d", 0.161, 0.5793, 0.9617]], "relaxed_in": "r²SCAN+rVV10", "starting_structure": "a calculated one from the Materials Project"}, "ground_state": {"method": "r²SCAN+rVV10", "program": "our DFT code", "energy_above_hull_meV_per_atom": 0, "magnetic_order": "none"}, "notes_on_the_results": {"notes": ["The remaining notes are on the crystal's structure and ground state.", "The crystal's relaxation began in space group Pna2_1 with 32 atoms in the primitive cell, and ended within 0.03 Å of the higher symmetry of space group Pnma.", "An estimate puts this formula's other structure higher. It rests on a stored DFT result in our DFT code's r²SCAN, shifted by a fit to the scale of our DFT code's r²SCAN+rVV10. Only the shift depends on a structure that a learned potential relaxed."]}, "run_times": {"this_property": ["Our DFT code, r²SCAN+rVV10 single point with Bader charges (32 atoms, 54 k-points): 43 s on 16 vCPUs (AMD EPYC)."]}}